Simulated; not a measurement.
{"material": "amorphous SiO₂/largely crystalline HfO₂ with an oxide layer of 75% Po and 25% Ra", "family": "dipole layers between amorphous silica and largely crystalline hafnia", "design": {"dopant": "Ra", "codopant": "Po", "share": 75}, "added_cations_1e14_per_cm2": {"Po": 5.44, "Ra": 1.81}, "method": "Learned potentials made this structure. NEP89 quenched the two films, and PET-MAD relaxed them, and then, with every mass set to 25 u, melted the middle of the stack at 5000 K, held it at 3200 K for 4.5 ps, cooled it to 1400 K in 9 ps and then to 100 K, and relaxed it. r²SCAN at 500 eV (PAW, Γ point, dipole correction) then relaxed it for up to 12 steps, towards 0.12 eV/Å. Atoms tagged 0 stayed where the potentials put them, and those tagged 2 moved as one body. The undoped stacks' and crystalline oxides' values were calculated beforehand in the DFT code, with the same PAW files. A threshold shift is the vacuum step of a blank, which is the same stack with a layer of HfO₂, less this stack's.", "check_against_measurements": "This method missed its check: for six elements, differences between mean shifts were 0.32 V off, where 0.25 was allowed and predicting no change gives 0.44. That supports a large change's direction, and not its size. The other quantities are unchecked. No measured shift was compared for Po. No measured shift was compared for Ra.", "limits": "There is no silicon channel, gate metal or fixed charge, and the layer was put at the interface by hand. The potentials have no explicit long-range electrostatics. PET-MAD's energies favour large dipoles more than r²SCAN's do, so it probably exaggerates differences between layers. The slab's free faces can set its gap. The melt's height is fixed by an assumed volume for each oxide, which the added thickness mostly repeats.", "note": "This is one small glass. Its step scatters from glass to glass by 0.6 to 1.2 V, depending on the layer, so only the mean of many is a prediction. A state's shares are as the DFT code divides it among the atoms, and another division would give other shares.", "zero_of_the_shifts": "The blank only adds HfO₂ to HfO₂, which should shift nothing, yet its vacuum step lies 0.26 ± 0.05 V from that of the stack with no layer, for an unknown cause. So the zero of these shifts is unsure by about that much, and those from the blank were mostly more negative than the measured ones.", "threshold_shift_of_all_cells_V": {"mean": -1.266, "standard_error": 0.074, "cells": 126, "mean_from_the_stack_with_no_layer": -0.997}, "r2SCAN": {"vacuum_step_hafnia_less_silica_eV": -0.318, "slab_gap_eV": 1.702, "highest_filled_state_shares": {"Si": 0.0, "O": 0.95, "Hf": 0.05, "Po": 0.0, "Ra": 0.0}, "lowest_empty_state_shares": {"Si": 0.03, "O": 0.47, "Hf": 0.02, "Po": 0.49, "Ra": 0.0}, "threshold_shift_V": -1.523, "largest_force_left_eV_per_angstrom": 0.251, "dopants": {"Po": {"effective_coordination_number": 3.59, "oxygen_bond_angstrom": 2.084, "share_of_its_oxygens_on_Si": 0.57, "share_of_its_oxygens_on_Hf": 0.33}, "Ra": {"effective_coordination_number": 8.73, "oxygen_bond_angstrom": 2.938, "share_of_its_oxygens_on_Si": 0.17, "share_of_its_oxygens_on_Hf": 0.94}}, "Si_O_Si_bridges": 39, "oxygens_on_one_Si": 18, "O_O_bonds": 0}, "structure_from_the_learned_potentials": {"cell_angstrom": [10.5, 10.5, 30.0], "elements": "Si O O O O Si Si O O O Si O Si O O Si Si O Si Si O O O O O O O Si O O Si O O O O O O O Si O Si Si O O Si O Si O O O O Si O O O O Si O O O Si O O Si O O Si O O Si Si Si O O O O Hf O O Hf Hf O O O O O Hf O O O O O Hf O O O Hf O O O O O O Hf O O Hf Hf Hf O O O O O Hf O O Hf Hf Hf O O Hf O O Hf O O O O Hf Hf O O Hf O Hf O Hf Hf O Hf Hf O O Po O O O O O Po O O Ra Po Po O Ra Po O Po O O O O", "tags": "1111101001001000110101010100110100111100100110101001001000011110010110111121112112111211121211222122111121221212211111122222212121221122221222221111111111111111111111", "positions_angstrom": [[7.088, 3.481, 13.764], [7.306, 10.002, 12.096], [2.027, 8.137, 11.354], [8.454, 6.512, 16.333], [9.182, 5.977, 18.811], [1.683, 9.349, 6.088], [9.151, 6.992, 9.733], [3.358, 4.165, 8.684], [4.925, 0.256, 5.845], [8.432, 8.335, 10.258], [9.61, 0.079, 6.272], [5.833, 0.377, 8.312], [3.926, 1.43, 11.471], [0.012, 7.313, 8.964], [5.95, 8.423, 5.516], [5.747, 9.278, 8.582], [8.2, 2.935, 9.997], [4.626, 4.157, 11.888], [7.364, 8.308, 6.36], [7.03, 1.1, 12.076], [2.105, 6.207, 7.931], [0.007, 4.325, 12.645], [8.967, 1.576, 6.094], [5.851, 6.615, 17.163], [4.511, 8.769, 7.637], [5.854, 8.877, 10.159], [7.072, 8.589, 7.943], [4.584, 9.181, 6.043], [7.265, 1.874, 13.482], [9.616, 3.675, 10.241], [1.116, 0.447, 8.393], [3.392, 10.403, 11.38], [8.209, 4.13, 6.784], [3.106, 8.949, 5.365], [10.458, 3.725, 17.42], [2.936, 9.239, 13.778], [8.081, 1.746, 11.063], [3.218, 2.127, 12.801], [8.014, 2.541, 7.016], [8.266, 6.064, 8.685], [6.966, 5.822, 16.35], [0.682, 6.831, 7.559], [0.907, 7.991, 6.481], [0.971, 10.43, 12.433], [7.135, 8.683, 11.181], [1.533, 2.036, 8.378], [0.539, 9.409, 16.488], [8.243, 2.182, 8.588], [1.376, 5.012, 10.238], [2.145, 10.183, 7.4], [6.48, 2.259, 6.608], [1.903, 9.763, 11.251], [10.131, 0.107, 7.83], [10.202, 5.732, 6.904], [5.517, 1.353, 11.616], [7.892, 6.78, 6.191], [8.597, 5.654, 7.135], [3.987, 2.076, 7.418], [8.492, 9.428, 5.952], [9.562, 6.126, 11.044], [10.483, 4.765, 11.07], [3.602, 6.368, 10.248], [6.869, 3.891, 9.921], [5.31, 1.259, 7.049], [0.48, 10.253, 5.394], [3.53, 2.08, 10.067], [3.064, 2.584, 8.616], [1.244, 10.271, 9.861], [4.487, 7.405, 12.422], [2.675, 5.5, 9.251], [3.101, 6.968, 11.763], [10.082, 4.089, 14.214], [3.751, 7.118, 15.433], [2.499, 5.777, 12.716], [1.999, 9.343, 22.822], [1.698, 2.912, 19.48], [3.662, 10.33, 17.56], [0.962, 7.925, 20.083], [8.998, 9.343, 22.82], [3.805, 6.332, 17.275], [1.932, 6.279, 20.425], [3.749, 9.017, 24.634], [7.166, 5.087, 20.9], [3.167, 4.602, 16.184], [0.426, 0.478, 20.935], [1.995, 1.37, 22.62], [2.588, 3.336, 17.678], [0.256, 5.29, 21.03], [6.583, 7.591, 19.926], [5.498, 4.091, 22.82], [7.185, 0.149, 21.016], [8.999, 4.095, 22.823], [4.862, 8.59, 20.078], [8.209, 1.659, 17.108], [3.748, 1.324, 24.574], [0.247, 6.576, 24.585], [3.75, 10.456, 23.104], [7.531, 8.791, 14.858], [7.248, 6.575, 24.58], [1.999, 4.095, 22.819], [1.843, 5.825, 18.252], [4.401, 4.669, 18.481], [3.976, 10.478, 20.981], [5.659, 1.127, 20.414], [0.251, 3.765, 24.633], [3.469, 7.586, 20.744], [5.498, 7.87, 24.21], [0.247, 10.458, 23.105], [10.236, 1.98, 16.524], [7.247, 3.765, 24.635], [4.209, 2.597, 20.62], [0.247, 9.018, 24.633], [8.996, 1.371, 22.623], [3.991, 8.268, 18.211], [5.222, 4.335, 20.259], [6.501, 2.694, 19.23], [2.177, 0.014, 19.046], [0.266, 9.593, 19.548], [10.402, 5.851, 17.193], [8.998, 7.871, 24.211], [8.999, 6.622, 22.626], [3.75, 6.575, 24.582], [5.498, 2.619, 24.21], [5.496, 1.37, 22.624], [0.248, 1.325, 24.576], [2.367, 1.398, 20.518], [7.246, 9.016, 24.634], [4.804, 10.053, 15.931], [5.496, 6.618, 22.626], [4.031, 1.903, 17.752], [8.998, 2.62, 24.209], [1.997, 7.872, 24.214], [2.133, 9.627, 16.375], [7.071, 7.414, 12.217], [0.249, 5.21, 23.111], [5.499, 9.341, 22.818], [3.749, 5.208, 23.109], [7.249, 1.324, 24.581], [8.41, 6.884, 20.379], [7.249, 5.207, 23.108], [1.997, 6.622, 22.629], [1.998, 2.62, 24.206], [7.25, 10.458, 23.107], [3.748, 3.766, 24.634], [0.093, 2.603, 14.656], [8.287, 7.179, 14.09], [8.981, 8.702, 19.71], [6.628, 6.083, 14.732], [1.7, 1.822, 16.687], [5.662, 3.61, 14.552], [7.206, 4.37, 17.041], [6.059, 5.355, 11.127], [7.287, 4.486, 12.479], [5.399, 10.351, 18.832], [7.495, 9.128, 17.549], [1.871, 0.412, 14.218], [4.759, 8.516, 14.418], [0.034, 10.213, 15.13], [9.372, 3.147, 20.178], [6.331, 2.543, 17.135], [10.29, 10.379, 17.619], [3.585, 4.192, 13.695], [0.075, 5.287, 15.176], [0.167, 7.89, 16.808], [8.455, 3.944, 14.528], [3.629, 5.14, 21.025]]}, "structure_after_r2SCAN": {"cell_angstrom": [10.5, 10.5, 30.0], "elements": "Si O O O O Si Si O O O Si O Si O O Si Si O Si Si O O O O O O O Si O O Si O O O O O O O Si O Si Si O O Si O Si O O O O Si O O O O Si O O O Si O O Si O O Si O O Si Si Si O O O O Hf O O Hf Hf O O O O O Hf O O O O O Hf O O O Hf O O O O O O Hf O O Hf Hf Hf O O O O O Hf O O Hf Hf Hf O O Hf O O Hf O O O O Hf Hf O O Hf O Hf O Hf Hf O Hf Hf O O Po O O O O O Po O O Ra Po Po O Ra Po O Po O O O O", "tags": "1111101001001000110101010100110100111100100110101001001000011110010110111121112112111211121211222122111121221212211111122222212121221122221222221111111111111111111111", "positions_angstrom": [[7.1, 3.552, 13.677], [7.388, 10.063, 12.034], [2.103, 8.087, 11.371], [8.693, 6.576, 16.205], [9.405, 5.946, 18.658], [1.683, 9.349, 6.088], [9.152, 7.0, 9.724], [3.358, 4.165, 8.684], [4.925, 0.256, 5.845], [8.476, 8.377, 10.204], [9.61, 0.079, 6.272], [5.833, 0.377, 8.312], [4.003, 1.307, 11.362], [0.012, 7.313, 8.964], [5.95, 8.423, 5.516], [5.747, 9.278, 8.582], [8.195, 3.002, 9.96], [4.69, 4.23, 11.926], [7.364, 8.308, 6.36], [7.068, 1.15, 11.99], [2.105, 6.207, 7.931], [0.042, 4.263, 12.558], [8.967, 1.576, 6.094], [6.106, 6.682, 17.055], [4.511, 8.769, 7.637], [5.897, 8.868, 10.153], [7.072, 8.589, 7.943], [4.584, 9.181, 6.043], [7.122, 1.928, 13.41], [9.614, 3.766, 10.116], [1.116, 0.447, 8.393], [3.516, 10.28, 11.094], [8.209, 4.13, 6.784], [3.106, 8.949, 5.365], [10.584, 3.724, 17.327], [3.299, 9.425, 13.655], [8.181, 1.864, 11.095], [3.386, 1.866, 12.763], [8.014, 2.541, 7.016], [8.266, 6.064, 8.685], [7.213, 5.87, 16.251], [0.682, 6.831, 7.559], [0.907, 7.991, 6.481], [1.154, 10.419, 12.341], [7.202, 8.722, 11.153], [1.533, 2.036, 8.378], [0.822, 9.355, 16.304], [8.243, 2.182, 8.588], [1.391, 5.044, 10.246], [2.145, 10.183, 7.4], [6.48, 2.259, 6.608], [2.003, 9.702, 11.153], [10.131, 0.107, 7.83], [10.202, 5.732, 6.904], [5.605, 1.316, 11.364], [7.892, 6.78, 6.191], [8.597, 5.654, 7.135], [3.987, 2.076, 7.418], [8.492, 9.428, 5.952], [9.569, 6.155, 11.05], [10.48, 4.783, 11.021], [3.63, 6.331, 10.248], [6.849, 3.916, 9.89], [5.31, 1.259, 7.049], [0.48, 10.253, 5.394], [3.494, 2.106, 10.077], [3.064, 2.584, 8.616], [1.238, 10.192, 9.813], [4.637, 7.337, 12.356], [2.675, 5.5, 9.251], [3.201, 6.941, 11.786], [10.128, 4.021, 14.129], [3.981, 7.238, 15.367], [2.614, 5.822, 12.836], [2.204, 9.364, 22.666], [1.927, 2.93, 19.298], [3.933, 10.328, 17.46], [1.431, 7.937, 19.564], [9.203, 9.364, 22.665], [4.076, 6.464, 17.198], [2.192, 6.329, 20.318], [3.955, 9.038, 24.479], [7.388, 5.074, 20.746], [3.411, 4.656, 15.896], [0.673, 0.445, 20.754], [2.2, 1.391, 22.465], [2.859, 3.412, 17.567], [0.44, 5.448, 20.863], [6.861, 7.598, 19.807], [5.704, 4.112, 22.665], [7.322, 0.057, 20.867], [9.204, 4.116, 22.668], [5.182, 8.629, 20.094], [8.428, 1.654, 17.054], [3.953, 1.345, 24.419], [0.452, 6.597, 24.43], [3.955, 10.476, 22.948], [7.702, 8.837, 14.745], [7.454, 6.596, 24.424], [2.205, 4.115, 22.664], [2.15, 5.685, 18.057], [4.677, 4.666, 18.269], [4.173, 10.521, 20.844], [5.862, 1.153, 20.3], [0.456, 3.786, 24.478], [3.756, 7.63, 20.685], [5.703, 7.891, 24.055], [0.453, 10.478, 22.95], [10.458, 1.98, 16.472], [7.452, 3.786, 24.48], [4.419, 2.635, 20.441], [0.453, 9.039, 24.478], [9.201, 1.392, 22.468], [4.235, 8.274, 18.15], [5.456, 4.363, 20.103], [6.741, 2.714, 19.122], [2.441, 0.116, 18.863], [0.551, 9.582, 19.332], [10.616, 5.829, 17.086], [9.203, 7.892, 24.056], [9.205, 6.643, 22.471], [3.955, 6.595, 24.427], [5.703, 2.64, 24.054], [5.701, 1.391, 22.469], [0.453, 1.345, 24.421], [2.572, 1.426, 20.377], [7.452, 9.037, 24.479], [5.157, 10.015, 15.866], [5.701, 6.639, 22.471], [4.312, 1.945, 17.529], [9.204, 2.64, 24.054], [2.203, 7.893, 24.059], [2.407, 9.664, 16.259], [7.197, 7.474, 12.202], [0.454, 5.23, 22.956], [5.705, 9.362, 22.663], [3.954, 5.229, 22.954], [7.454, 1.344, 24.426], [8.682, 6.846, 20.26], [7.454, 5.228, 22.953], [2.202, 6.643, 22.474], [2.204, 2.64, 24.051], [7.455, 10.478, 22.952], [3.953, 3.786, 24.479], [0.148, 2.537, 14.562], [8.476, 7.242, 14.007], [9.334, 8.643, 19.639], [6.858, 6.13, 14.63], [1.939, 1.97, 16.491], [5.695, 3.761, 14.494], [7.404, 4.401, 16.902], [6.066, 5.395, 11.116], [7.346, 4.55, 12.409], [5.61, 10.37, 18.734], [7.746, 9.193, 17.455], [2.054, 0.458, 14.08], [5.021, 8.592, 14.345], [0.293, 10.019, 14.912], [9.559, 3.192, 20.045], [6.576, 2.568, 17.068], [10.568, 10.363, 17.429], [3.633, 4.204, 13.803], [0.181, 5.219, 15.05], [0.474, 7.844, 16.677], [8.506, 3.882, 14.435], [3.853, 5.161, 20.836]]}, "run_times": ["melt and quench of 2 cells with the learned potential PET-MAD, 64 runs (166 atoms): 2,063 to 6,003 s each on 4 vCPUs (AMD EPYC, Intel Xeon).", "r²SCAN relaxation, 128 runs (166 atoms): 557 to 3,109 s each on 16 vCPUs (AMD EPYC, Intel Xeon).", "HSE06 single point, 4 runs (166 atoms): 847 to 1,569 s each on 16 vCPUs (AMD EPYC, Intel Xeon)."]}